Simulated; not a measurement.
{"formula": "NiSnF6·6H2O", "space_group": "R-3", "property": "electric field gradients and quadrupole couplings", "method": {"name": "r²SCAN+U+rVV10 (U = 2.4 eV on Ni)", "program": "our DFT code", "known_error": "In our tests on 74 crystals, none a known magnet or with a U, 83 quadrupole couplings lay typically 10% from the measured ones, but small ones can be far off, and in four salts with nearly degenerate d orbitals Fe's Mössbauer splittings were mostly 1.6 to 3 times too large."}, "notes": ["The gradients are for atoms at rest. Vzz is the tensor's principal value of largest size. A coupling is the size of eQVzz/h, for the isotope's tabulated quadrupole moment Q (Stone, IAEA, INDC(NDS)-0833, 2021). A site's number counts its element's sites in the structure's order.", "Spin–orbit coupling is left out, which can move the gradients at and beside Sn. In our tests it moved some heavy elements' by next to nothing, and Bi's in Bi₂Se₃ by over half.", "The gradient at Ni is less sure than the known error says. In our repeats of gradients over 0.3 × 10²¹ V/m² that passed our other checks, our DFT code's and VASP's sizes differed by over a quarter at 17 of 48 sites of Ni and 12 of 44 of Ir, against 4% of all others.", "The gradients are those of the magnetic state, whose order, uneven filling of the orbitals or slight distortion can give a site a gradient or an asymmetry that the structure's symmetry forbids. Where it makes a site's atoms differ, the largest is given. An NQR line leaves out the hyperfine field of that order, which would split it.", "Our tests had no ²H. Where water or a CH₃, NH₃ or NH₄ group turns, a measured coupling is an average, and can be far smaller.", "The remaining notes are on the crystal's structure and ground state.", "In our tests on oxides of divalent Mn or Ni, the gap in r²SCAN with a U was mostly too narrow, by up to 1.8 eV.", "r²SCAN+U+rVV10 can choose the wrong magnetic order, or give one to a crystal that really has none."], "caution": "The crystal's structure or ground state is in some doubt; see the notes after the results.", "values": {"sites": {"Ni": {"Vzz_1e21_V_per_m2": 0.189, "asymmetry": 0.0, "isotope": "61Ni", "quadrupole_coupling_size_MHz": 0.741, "highest_NQR_line_MHz": 0.371}, "Sn": {"Vzz_1e21_V_per_m2": 0.118, "asymmetry": 0.0}, "O": {"Vzz_1e21_V_per_m2": -14.5, "asymmetry": 0.67, "Vzz_axis": "at 85° to the line to its nearest atom, an H", "isotope": "17O", "quadrupole_coupling_size_MHz": 8.96, "highest_NQR_line_MHz": 2.5}, "H1": {"Vzz_1e21_V_per_m2": 3.73, "asymmetry": 0.13, "isotope": "2H", "quadrupole_coupling_size_MHz": 0.258, "highest_NQR_line_MHz": 0.202}, "H2": {"Vzz_1e21_V_per_m2": 3.72, "asymmetry": 0.13, "isotope": "2H", "quadrupole_coupling_size_MHz": 0.257, "highest_NQR_line_MHz": 0.201}, "F": {"Vzz_1e21_V_per_m2": 10.6, "asymmetry": 0.29}}}, "structure": {"cell": {"a": 9.608, "c": 9.85}, "sites": [["Ni", "3a", 0, 0, 0], ["Sn", "3b", 0, 0, 0.5], ["O", "18f", 0.0113, 0.1828, 0.8854], ["H", "18f", 0.038, 0.1938, 0.7893], ["H", "18f", 0.0527, 0.5898, 0.7676], ["F", "18f", 0.082, 0.1927, 0.6157]], "relaxed_in": "r²SCAN+U+rVV10 (U = 2.4 eV on Ni)", "starting_structure": "a calculated one from the Open Quantum Materials Database"}, "ground_state": {"method": "r²SCAN+U+rVV10", "program": "our DFT code", "energy_above_hull_meV_per_atom": 0, "magnetic_order": "ferromagnetic", "kind_of_order_is_decided_in_this_method": false}, "notes_on_the_results": {"notes": ["By Löwdin's projections, O's p orbital along the axis of Vzz holds 1.95 electrons, and the two across it 1.58 each on average. These counts move charge from anions to cations, so they compare only between sites with like neighbours, and to about 0.03 electron. In our tests such counts followed large changes of a gradient, but not always those of about 10%.", "The remaining notes are on the crystal's structure and ground state.", "The magnetic order is undecided, since the lowest states are too close to rank with confidence."]}, "run_times": {"this_property": ["Our DFT code, r²SCAN+U+rVV10 single point with electric field gradients (26 atoms, 160 k-points, spin-polarised): 24 s on 16 vCPUs (AMD EPYC).", "Our DFT code, r²SCAN+U+rVV10 single point (26 atoms, 160 k-points, spin-polarised): 28 s on 16 vCPUs (AMD EPYC).", "Together these used 14 vCPU-minutes."]}}